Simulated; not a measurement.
{"formula": "Th2S5", "space_group": "Pbcn", "property": "self-trapping of a carrier as a small polaron", "of": {"carrier": "electron"}, "method": {"name": "r²SCAN supercell at one k-point, searched from several distortions in PBEsol, with the carrier's self-interaction avoided by taking its energy from an orbital of the distorted, neutral cell and its forces from a run with a twentieth of it", "program": "VASP 6.6.1, with our DFT code for the permittivities", "known_error": "In 34 cases in oxides and halides, of which only three were free holes, it agreed with measurement on whether a carrier traps itself."}, "notes": ["The values leave out spin–orbit coupling.", "The remaining notes are on the crystal's structure and ground state.", "The gap in r²SCAN is typically 20 to 30% too narrow, by our tests."], "caution": "Some of these results are doubtful; see the notes after them.", "values": {"trapping_energy_eV": 0.0}, "structure": {"cell": {"a": 7.646, "b": 10.226, "c": 7.686}, "sites": [["Th", "8d", 0.2325, 0.1461, 0.0203], ["S", "4c", 0, 0.7517, 0.25], ["S", "8d", 0.0978, 0.3986, 0.1506], ["S", "8d", 0.1381, 0.1082, 0.389]], "relaxed_in": "r²SCAN", "starting_structure": "a calculated one from the Materials Project"}, "ground_state": {"method": "r²SCAN", "program": "our DFT code", "energy_above_hull_meV_per_atom": 0, "magnetic_order": "none"}, "notes_on_the_results": {"notes": ["The supercell has 56 atoms, and its images lie 10.8 Å apart. In that cell, at one mean-value k-point, away from Γ, VASP relaxed two starting distortions with PBEsol, in which none bound the electron, and then the likeliest of them with r²SCAN. In r²SCAN, at that k-point, the undistorted cell's lowest empty orbital is 75% on Th and 25% on S, counting only what lies within spheres about the atoms, which would miss much of it if it is s-like.", "No self-trapped electron was found. From the likeliest starting structure it spread too far to count as localised in both functionals, even when the forces that it exerts on the atoms were artificially increased. So the trapping energy is given as 0. A large polaron, wider than the cell, isn't ruled out.", "A starting distortion around a single atom was calculated for Th, and for no other element. Much of the conduction-band bottom lies on Th, whose 5f levels r²SCAN puts too low, so the result is less certain than usual."]}, "run_times": {"this_property": ["Our DFT code, r²SCAN single point (28 atoms, 3×3×3 k-mesh): 25 s on 4 vCPUs (Intel Xeon).", "Our DFT code, r²SCAN DFPT Γ-point phonons, permittivity and Born charges with their ground state (28 atoms, 36 k-points, 100-point k-mesh for the density and further k-points of its own for the field's response): 7.6 min on 16 vCPUs (Intel Xeon).", "pydefect, finite-size charge corrections: 3 s on 4 vCPUs (AMD EPYC)."]}}